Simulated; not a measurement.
{"formula": "Mn4SnTe8", "space_group": "R-3m", "property": "magnetic moments under pressure", "method": {"name": "r²SCAN+rVV10, from cells of slightly less and more volume with the shape and atoms relaxed, at 0 K", "program": "dft", "known_error": "In our tests of r²SCAN on three strongly magnetic metals, the net moment's fall with pressure was within 12% of the measured one in two of them, but three times too small in YFe₂, and in 29 crystals whose d ln m/d ln V was 1 or more, another meta-GGA found no magnetic order in half, and typically differed by a factor of two in the rest."}, "notes": ["The values leave out spin–orbit coupling.", "The remaining notes are on the crystal's structure and ground state.", "r²SCAN+rVV10 can give a metal moments that are too large, or that the real one lacks, and can choose the wrong order."], "values": {"log_moment_slope_with_log_volume": 0.35, "hydrostatic_bulk_modulus_GPa": 28.2}, "structure": {"cell": {"a": 7.911, "c": 20.911}, "sites": [["Mn", "3a", 0, 0, 0], ["Mn", "9e", 0.5, 0, 0], ["Sn", "3b", 0, 0, 0.5], ["Te", "6c", 0, 0, 0.26], ["Te", "18h", 0.1652, 0.8348, 0.0743]], "relaxed_in": "r²SCAN+rVV10", "starting_structure": "a calculated one from the Alexandria database"}, "ground_state": {"method": "r²SCAN+rVV10", "program": "dft", "energy_above_hull_meV_per_atom": 53, "magnetic_order": "ferromagnetic"}, "notes_on_the_results": {"notes": ["With 2% less and more volume (steps of 0.02 in ln V), and the shape and atoms relaxed, in the same magnetic order, the pressure changes by +0.60 and −0.53 GPa, which is a bulk modulus of 28.2 GPa. Each 1% of volume changes a by 0.22% and c by 0.56%.", "The integral of the spin density's size, which is 1.45 μB per atom, changes by −0.71% when squeezed and by +0.71% when stretched, so d ln m/d ln V is 0.35. The net moment changes by +0.019 and −0.023 μB per formula unit."]}, "run_times": {"this_property": ["r²SCAN+rVV10 relaxation in a fixed cell, 7 runs (13 atoms, 320 k-points, spin-polarised): from 40 s (2 steps) to 3.1 min (4 steps) on 16 vCPUs (Intel Xeon), summing to 8.8 min."]}}